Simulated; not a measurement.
{"formula": "Cs2NbOF5", "space_group": "I4mm", "property": "relaxed structure and formation energy", "method": {"name": "r²SCAN", "program": "dft", "known_error": "On oxides and halides in our tests, it missed measured formation enthalpies by 0.07 eV per atom and volumes by 1% on average. Its competing phases and elements may have used any of our builds. Put on one zero, their energies agreed within 0.13 meV per atom in nine of ten, but about one magnetic run in fifty ended in another state."}, "notes": ["A learned potential took the relaxation's first steps, and DFT finished it. No distortion of lower symmetry was looked for, except any that an order of spins or orbitals brings, so the crystal may be unstable against one.", "The hull is built from a list of measured and predicted phases of these elements, in the same method. Most of those were relaxed by a learned potential and then loosely by DFT, which in a few left the potential's cell as it was.", "In our tests the cohesive energies of 22 transition metals missed by 0.4 eV per atom on average, and a compound carries its elements' errors in proportion.", "A label such as F1 counts that element's sites, in the structure's order.", "The formation energy is relative to bcc Cs, bcc Nb, O₂ molecules and F₂ molecules.", "Our list of phases has no other structure of this formula, so none was compared.", "In a wide-gap oxide of Ti, V, Nb, Ta, Mo or W, the gap in r²SCAN is typically 0 to 15% below the measured edge of absorption, by our tests."], "values": {"formation_energy_eV_per_atom": -3.255, "energy_above_hull_meV_per_atom": 7, "cohesive_energy_eV_per_atom": 4.93, "band_gap_eV": 5.03, "gap_is_direct": false, "least_direct_gap_eV": 5.09, "density_g_per_cm3": 4.01, "volume_Å3_per_atom": 21.63, "magnetic_order": "none", "dimensions_of_bonding": 3, "is_polar": true, "nearest_neighbours_Å": {"Nb–O": 1.76, "Nb–F": 1.95, "Cs–F": 3.19}, "neighbours": {"Cs": "10 F (2 at 3.19, 4 at 3.21 and 4 at 3.42 Å) and 2 O at 3.22 Å [distorted CsF₁₀O₂ cuboctahedron]", "Nb": "1 O at 1.76 Å and 5 F (4 at 1.95 and 1 at 2.09 Å) [NbOF₅ octahedron, uneven bonds, angles 84 to 96°]", "O": "1 Nb at 1.76 Å and 4 Cs at 3.22 Å", "F1": "1 Nb at 2.09 Å and 4 Cs at 3.19 Å", "F2": "1 Nb at 1.95 Å and 4 Cs (2 at 3.21 and 2 at 3.42 Å)"}, "shortest_distances_of_other_pairs_Å": {"Cs–Nb": 3.95}, "lowest_mixture_of_other_formulas": [{"formula": "Cs5Nb3OF18", "space_group": "I4cm", "share_of_atoms": 0.5, "formation_energy_eV_per_atom": -3.376, "structure_is_by_analogy": true}, {"formula": "Cs2NbO2F3", "space_group": "Pnma", "share_of_atoms": 0.296, "formation_energy_eV_per_atom": -3.103, "structure_is_by_analogy": true}, {"formula": "Cs3NbOF6", "space_group": "P2_12_12_1", "share_of_atoms": 0.204, "formation_energy_eV_per_atom": -3.214, "structure_is_by_analogy": true}], "energy_above_that_mixture_meV_per_atom": 7}, "structure": {"cell": {"a": 6.326, "c": 9.729}, "sites": [["Cs", "4b", 0, 0.5, 0], ["Nb", "2a", 0, 0, 0.2434], ["O", "2a", 0, 0, 0.0628], ["F", "2a", 0, 0, 0.458], ["F", "8c", 0.2172, 0.2172, 0.2646]], "relaxed_in": "r²SCAN", "before_relaxation": {"source": "a calculated one from the Alexandria database", "space_group": "I4mm", "cell": {"a": 6.458, "c": 9.89}, "sites": [["Cs", "4b", 0, 0.5, 0], ["Nb", "2a", 0, 0, 0.2453], ["O", "2a", 0, 0, 0.0649], ["F", "2a", 0, 0, 0.4607], ["F", "8c", 0.2166, 0.2166, 0.2671]]}}, "notes_on_the_results": {"notes": ["The relaxed crystal is itself among the listed phases, one from Alexandria.", "No moments survive from a start with parallel spins.", "The band gap is indirect, from the zone-boundary point k = (0.5, 0.5, 0) to Γ. The least direct gap lies at a point near k = (0.15, 0.15, 0). Here k is in the reciprocal axes of the conventional cell."]}, "run_times": {"relaxation_and_ground_state": ["The learned potential PET-MAD, first guess at the structure, which DFT may not use (9 atoms): 11 s on 4 vCPUs (AMD EPYC).", "r²SCAN single point, 2 runs (9 atoms): 16 s (75 k-points, spin-polarised) and 16 s (200 k-points) on 4 vCPUs (Intel Xeon).", "r²SCAN relaxation (9 atoms, 75 k-points, 7 steps): 16 s on 4 vCPUs (Intel Xeon).", "r²SCAN single point with band energies, 2 runs (9 atoms, 75 k-points): 10 s (bands at 31 k-points) and 17 s (bands at 60 k-points) on 4 vCPUs (Intel Xeon).", "Together these used 5.7 vCPU-minutes."]}}